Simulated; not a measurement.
{"material": "P4/nmm LaOF(101) on Fm-3m Ir(111)", "what": "A dielectric film's permittivity, and the inverse capacitance of its ideal interface, calculated in r²SCAN+rVV10", "check_against_measurements": "The interface capacitance from this method failed its check against measurements, so it is only an ideal, abrupt interface's and shouldn't be taken for a real device's. On six measured capacitors it did worse than guessing, being about 60 m²/F too low for two of amorphous Al₂O₃, for which sapphire stood in, and from 7 too low to 9 too high for the others. The permittivities were far better than guessing, but also missed the bars that were set beforehand: the static one through a few crystals with soft modes, and the electronic one narrowly.", "cell": {"method": "Both lattices are from r²SCAN+rVV10 in VASP, and the electrode is strained to fit the film. This is the pair's smallest fit, whose faces needn't be those that would grow. The learned potential PET-MAD, with D3's dispersion, relaxed 32 placings and chose the endings and how the two lie. r²SCAN+rVV10 in our DFT code then relaxed the stack to 0.01 eV/Å, within any symmetry that it nearly had, and with the electrode's last 3 Å held where that potential left it. The DFT runs have no spin. It wasn't searched for unstable modes, and nothing tests whether the two would react.", "film": {"bulk_lattice_lengths_A": [4.059, 4.059, 5.797], "atoms": 84, "thickness_between_outer_atoms_A": 21.7, "plane_at_the_interface_before_relaxing": "2 O and 2 F"}, "electrode": {"bulk_lattice_lengths_A": [3.833, 3.833, 3.833], "atoms": 45, "thickness_between_outer_atoms_A": 8.9, "plane_at_the_interface_before_relaxing": "9 Ir", "strain_in_the_plane": "+0.5% and −0.2%"}, "shortest_distance_across": "2.05 Å, from the electrode's Ir to the film's O"}, "definitions": "The permittivity is along the film's normal. For a film of thickness t, 1/C per area is t/(ε ε₀) plus this one interface's inverse capacitance, and a capacitor's other interface adds its own. t counts from where the film would begin if all its atoms had the density of its middle, and each Å by which that plane is moved into the film adds 11.29/ε m²/F. A negative value only means that the film acts thinner than t. The added oxide thickness is the same quantity in Å of SiO₂. The electrode's imperfect screening is included. A small part of that, the Fermi level's rise within its bands, was worked out from its levels outside the program. Here t counts from 1.30 Å above the electrode's highest atom. Our DFT code's own output counts t from the input's dielectric_boundary, midway between the two sides, and lacks that small part, so it prints another value.", "with_relaxed_ions": {"method": "r²SCAN+rVV10, on 4×4 k-points with 0.15 eV of Gaussian smearing. A charged sheet over the film draws in 3×10¹² electrons per cm², and the values come from a straight line through the potential's change in the film. The ions relax in its field, at 0 K, with the film free along its normal and in shear but clamped in its plane. Constant forces cancel those that the first relaxation left.", "program": "Our DFT code (PAW, 500 eV)", "known_error": "The permittivity was a median of 4% from measurements at room temperature, on 39 crystals, but four of the five measured above 30 came out 18 to 110% too high. The inverse capacitance failed its check, and in trials on about 40 stacks a thicker film, a tighter relaxation or an electrode's finer k-mesh moved it by up to 0.8 m²/F, but for one that then fell into another structure.", "errors_from_the_lines_bend_and_any_leak_alone": {"permittivity": 0.07, "inverse_capacitance_m2_per_F": 0.05}, "static_permittivity": 13.6, "inverse_interface_capacitance_m2_per_F": -0.5, "added_oxide_thickness_A": -0.2}, "with_frozen_ions": {"method": "r²SCAN+rVV10, on 4×4 k-points with 0.15 eV of Gaussian smearing. A charged sheet over the film draws in 3×10¹² electrons per cm², and the values come from a straight line through the potential's change in the film. The ions are frozen.", "program": "Our DFT code (PAW, 500 eV)", "known_error": "The permittivity was 5% too high on average, against 36 measured crystals. This inverse capacitance wasn't compared with measurements. A k-mesh twice as fine moved it by up to 0.3 m²/F on ten electrodes. VASP repeated it within 0.5 on five of the six stacks that had a value in both codes.", "errors_from_the_lines_bend_and_any_leak_alone": {"permittivity": 0.005, "inverse_capacitance_m2_per_F": 0.05}, "electronic_permittivity": 3.42, "inverse_interface_capacitance_m2_per_F": -1.0, "added_oxide_thickness_A": -0.3}, "bulk_crystal": {"method": "The dielectric response of the film's bulk crystal in r²SCAN+rVV10, along the film's normal, at 0 K and in a fixed cell", "program": "our DFT code", "known_error": "Against measurements, the electronic value was 5% too high on average (41 crystals). The static one was a median of 5% off (43), but up to 60% too high where a mode is soft, and over three times too high in rutile.", "pressure_at_this_lattice_GPa": 0.3, "static_permittivity": 13.5, "electronic_permittivity": 3.42}, "structure": {"about": "As relaxed above. The first 84 atoms are the film's.", "cell_in_the_plane_A": [[-8.117, 0.0], [-4.059, -7.077]], "symbols": "O F La La O F O F La La O F O F La La O F O F La La O F O F La La O F O F La La O F O F La La O F O F La La O F O F La La O F O F La La O F O F La La O F O F La La O F O F La La O F O F La La O F Ir Ir Ir Ir Ir Ir Ir Ir Ir Ir Ir Ir Ir Ir Ir Ir Ir Ir Ir Ir Ir Ir Ir Ir Ir Ir Ir Ir Ir Ir Ir Ir Ir Ir Ir Ir Ir Ir Ir Ir Ir Ir Ir Ir Ir", "positions_A": "-6.09 -0.78 38.59; -8.12 -4.23 38.59; -8.12 -1.74 37.91; -6.09 -5.64 37.72; -8.12 -6.66 36.98; -6.09 -3.11 36.94; -6.09 -5.50 35.35; -8.12 -1.94 35.37; -8.12 -6.52 34.61; -6.09 -3.30 34.40; -8.12 -4.32 33.68; -6.09 -0.79 33.67; -6.09 -3.16 32.01; -8.12 -6.70 32.01; -8.12 -4.19 31.29; -6.09 -0.97 31.06; -8.12 -2.00 30.34; -6.09 -5.54 30.34; -6.09 -0.83 28.68; -8.12 -4.37 28.68; -8.12 -1.86 27.96; -6.09 -5.72 27.73; -8.12 -6.75 27.01; -6.09 -3.20 27.01; -6.09 -5.58 25.35; -8.12 -2.04 25.35; -8.12 -6.61 24.63; -6.09 -3.39 24.40; -8.12 -4.42 23.68; -6.09 -0.87 23.69; -6.09 -3.23 22.02; -8.13 -6.81 22.02; -8.12 -4.28 21.30; -6.09 -1.05 21.08; -8.13 -2.09 20.30; -6.09 -5.63 20.42; -6.09 -0.81 18.74; -8.06 -4.72 18.77; -8.10 -1.95 17.97; -6.09 -5.78 17.72; -8.25 -6.85 16.88; -6.09 -3.33 17.69; -2.03 -0.78 38.59; -4.06 -4.23 38.59; -4.06 -1.74 37.91; -10.15 -5.64 37.72; -4.06 -6.66 36.98; -2.03 -3.11 36.94; -10.15 -5.50 35.35; -4.06 -1.94 35.37; -4.06 -6.52 34.61; -2.03 -3.30 34.40; -4.06 -4.32 33.68; -2.03 -0.79 33.67; -2.03 -3.16 32.01; -4.06 -6.70 32.01; -4.06 -4.19 31.29; -2.03 -0.97 31.06; -4.06 -2.00 30.34; -10.15 -5.53 30.34; -2.03 -0.83 28.68; -4.06 -4.37 28.68; -4.06 -1.86 27.96; -10.15 -5.71 27.73; -4.06 -6.75 27.01; -2.03 -3.20 27.01; -10.15 -5.58 25.35; -4.06 -2.04 25.35; -4.06 -6.61 24.63; -10.15 -3.38 24.40; -4.06 -4.42 23.68; -2.03 -0.87 23.67; -2.03 -3.23 22.02; -4.05 -6.81 22.02; -4.06 -4.28 21.30; -2.03 -1.05 21.06; -4.05 -2.09 20.30; -10.15 -5.61 20.40; -2.03 -0.75 18.66; -4.12 -4.72 18.77; -4.07 -1.95 17.97; -10.15 -5.76 17.82; -12.05 -6.85 16.88; -10.15 -3.33 17.95; -8.80 -3.83 6.00; -7.44 -4.62 8.16; -7.44 -3.05 10.36; -8.79 -3.84 12.53; -7.45 -4.58 14.72; -3.38 -3.83 6.00; -10.15 -4.62 8.16; -2.03 -3.05 10.36; -3.38 -3.84 12.53; -10.15 -4.58 14.73; -6.09 -3.83 6.00; -4.74 -4.62 8.16; -4.74 -3.05 10.36; -6.09 -3.83 12.56; -4.73 -4.58 14.72; -7.44 -1.47 6.00; -6.09 -2.26 8.16; -6.09 -0.69 10.37; -7.44 -1.45 12.60; -6.09 -2.28 14.74; -2.03 -1.47 6.00; -8.80 -2.26 8.16; -0.67 -0.69 10.36; -2.03 -1.48 12.53; -8.81 -2.29 14.72; -4.74 -1.47 6.00; -3.38 -2.26 8.16; -3.39 -0.69 10.36; -4.74 -1.45 12.60; -3.37 -2.29 14.72; -10.15 -6.19 6.00; -8.80 -6.97 8.16; -8.79 -5.41 10.37; -10.15 -6.22 12.66; -8.74 -6.98 14.89; -4.74 -6.19 6.00; -11.50 -6.97 8.16; -3.39 -5.41 10.37; -4.72 -6.19 12.58; -11.56 -6.98 14.89; -7.44 -6.19 6.00; -6.09 -6.97 8.16; -6.09 -5.41 10.37; -7.46 -6.19 12.58; -6.09 -7.01 14.68"}, "run_times": ["structure search with the learned potential PET-MAD and D3 (129 atoms): 217 s on 16 vCPUs (AMD EPYC).", "r²SCAN+rVV10 relaxation of the stack in our DFT code (129 atoms): 698 s on 16 vCPUs (AMD EPYC).", "r²SCAN+rVV10 gating of the stack with frozen ions in our DFT code (129 atoms): 692 s on 16 vCPUs (AMD EPYC).", "r²SCAN+rVV10 gating of the stack with relaxed ions in our DFT code (129 atoms): 1,668 s on 32 vCPUs (AMD EPYC).", "r²SCAN+rVV10 dielectric response of the bulk crystal in our DFT code (6 atoms): 29 s on 16 vCPUs (AMD EPYC)."]}